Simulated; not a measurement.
{"step": "CH3Br* → CH3* + Br*", "face": "β-Mo₂N(001)", "about": "Part of a network of reactions for the thermal atomic layer deposition of Mo2N on itself. The slab was cut from the crystal at rev-vdW-DF2's lattice (a = 4.244, c = 7.987 Å), and is 10.3 Å thick, with its lowest 67% of atoms held and Mo and N outermost. In rev-vdW-DF2 it had the lowest surface energy of 12 endings with the film's own formula, of 8 low-index faces that aren't polar, each in its smallest cell. In rev-vdW-DF2's tests of this slab with Cl, CO and an adatom, a finer k-mesh than the energies' moved an energy of adsorption by up to 0.03 eV (1.3%), a wider cell (where the site was the same) by 0.01 eV (0.4%), and more held layers by 0.01 eV (0.6%), where the percentages are of those energies' mean size. In rev-vdW-DF2 3.5% of the bulk crystal's phonon modes are imaginary, down to 125i cm⁻¹, so it may distort, though this slab didn't. By that functional's static energies this ending would take up more N wherever the film is stable, so a lone fragment here binds to a face that would probably be partly covered. Vibrations are taken on a rigid slab, so by the reduced mass the stretch of a bond to one of its N, other than H's, can be a quarter or more too low. The film is taken to be this form of the crystal, though it may grow in another, or be amorphous.", "method": "Plane-wave PAW DFT in our DFT code. rev-vdW-DF2 made the structures and vibrations, from starts that learned potentials proposed, and r²SCAN+rVV10, optB88-vdW and RPBE are single points on those structures. optB88-vdW is close kin to rev-vdW-DF2, so their agreement shows little, and RPBE has no dispersion, so it binds large fragments too weakly. A star marks what is adsorbed. Each fragment is alone in its cell on a clean face, where a film that grows is crowded and rough. Energies are electronic, with no zero-point energy unless they say so. The slab is Mo72N36, with its lowest 72 atoms held, in a cell of 1.08 nm² by 27.5 Å, with a dipole correction. Its k-mesh is 2×2 shifted for structures and 3×3 shifted for energies, which are extrapolated from a Gaussian smearing of 0.2 eV. Each energy had a search for lower electronic states. rev-vdW-DF2's also tested for a magnet, and the other methods have spin only where it found one. Wavenumbers are with the slab held still, so by the reduced mass the stretch of a bond to one of its atoms is too low, by up to about half where that atom is much the lighter. Reactants and products are each at their lowest found, and apart, from runs that aren't among those timed here. Free molecules and solids were relaxed in rev-vdW-DF2 too, in cells and meshes of their own, and each method has one cutoff for them and the slab. Atoms count as bonded within 1.22 times the sum of their covalent radii plus 0.1 Å, and hollows of different stacking aren't told apart.", "search": "The learned potential PET-MAD began 18 scans and 40 guesses with the bonds half made, and refined the lowest, which it also tried at 24 other places. Another learned potential climbed from 32 copies of the lowest tops. DFT tried 2 of the lowest paths, and a lower one may exist. Moves between sites and conformers are taken to be faster than the step. One calculator jumped between all these structures, which is the likely cause of any warning on its trajectory's energy.", "known_errors": ["Against 15 barriers of small molecules on Ru, Rh, Ir and NiAl, derived from measurements (three are those of functionals that match molecular beams, one of them RPBE), the mean absolute error was 0.41 eV (46% of the mean size) in rev-vdW-DF2, 0.50 (55%) in r²SCAN+rVV10, 0.35 (39%) in optB88-vdW and 0.16 (18%) in RPBE. On average rev-vdW-DF2 put the 7 from the gas 0.56 eV (77%) too low, the 5 splittings on the surface 0.29 eV (31%) too low and the 3 recombinations 0.28 eV (22%) too high. In rev-vdW-DF2, 29 differences between them of over 0.2 eV (0.87 on average) were 58% off, and 86% had the right sign. So rev-vdW-DF2 missed our pass mark (0.2 eV and 25%, with differences under 50% off and 85% right in sign). RPBE met it. Trends between faces are barely tested. No measured case had a halogen, a precursor or a large ligand, or was on Mo or a silicide.", "A random 162 steps were searched again on PET-MAD alone, about three times as hard and from another seed. In rev-vdW-DF2 its top was over 0.1 eV lower (about 14% of a typical barrier) in 24, and that much higher in 11. Only 10 of the lower ones were converged saddles that lead to the products, and those were at most 0.5 eV lower.", "As a test of the program alone, VASP made r²SCAN+rVV10 single points on the same structures for 1099 steps of smaller fragments without spin. Its barriers differed from our DFT code's by a mean 0.004 eV (0.6% of their mean size), and by at most 0.03."], "outcome": "The top is a saddle that was converged on DFT's forces, with a negative curvature along its mode. DFT relaxations from its two sides gave the structures before and after it. Those could stop at 0.05 eV/Å, so either may be a shelf and no true minimum.", "top_above_the_reactants_eV": {"rev-vdW-DF2": 0.32, "r²SCAN+rVV10": 0.1, "optB88-vdW": 0.3, "RPBE": 0.46, "range": "0.36 eV, 122% of their mean size (0.22 eV without RPBE)"}, "top_above_the_free_molecule_eV": {"rev-vdW-DF2": -0.54, "r²SCAN+rVV10": -0.84, "optB88-vdW": -0.6, "RPBE": 0.24, "range": "1.08 eV, 195% of their mean size (0.30 eV without RPBE)", "signs": "differ, but only by RPBE's"}, "reaction_energy_eV": {"rev-vdW-DF2": -2.0, "r²SCAN+rVV10": -2.22, "optB88-vdW": -1.97, "RPBE": -1.6, "range": "0.62 eV, 32% of their mean size (0.25 eV without RPBE)", "signs": "agree"}, "rates": {"about": "By transition-state theory, at kT/h over the highest in free energy of the top and the two sides, with no tunnelling, diffusion or count of equivalent paths. Where two fragments meet, a constant is per site, and is to be multiplied by both coverages. The adsorbate's atoms vibrate harmonically on a rigid slab, with imaginary modes and those under 50 cm⁻¹ raised to that, which understates the entropy of what is loosely bound.", "°C": [200, 300, 400], "forward": {"rev-vdW-DF2_zero_point_change_to_the_top_eV": -0.1, "rev-vdW-DF2_prefactor_over_the_top_at_300_°C_per_s": "1.1e+13", "log10_rate_constant_per_s": {"rev-vdW-DF2": [10.7, 11.2, 11.5], "r²SCAN+rVV10": [13.0, 13.1, 13.1], "optB88-vdW": [10.8, 11.3, 11.6], "RPBE": [9.1, 9.9, 10.4], "range": [3.9, 3.2, 2.7], "range_without_RPBE": [2.3, 1.9, 1.6]}}, "backward": {"rev-vdW-DF2_zero_point_change_to_the_top_eV": -0.03, "rev-vdW-DF2_prefactor_over_the_top_at_300_°C_per_s": "6.3e+13", "log10_rate_constant_per_s": {"rev-vdW-DF2": [-10.7, -6.3, -3.3], "r²SCAN+rVV10": [-10.7, -6.3, -3.3], "optB88-vdW": [-10.2, -5.9, -2.9], "RPBE": [-7.9, -4.0, -1.3], "range": [2.8, 2.3, 2.0], "range_without_RPBE": [0.5, 0.4, 0.4]}}, "from_the_gas": {"about": "Of an ideal gas that is trapped at every collision, and then either leaves or takes this step, on 15 sites a nm².", "collisions_per_site_and_s_at_10_Pa": [8300.0, 7500.0, 6900.0], "log10_chance_per_collision": {"rev-vdW-DF2": [0.0, 0.0, 0.0], "r²SCAN+rVV10": [0.0, 0.0, 0.0], "optB88-vdW": [0.0, 0.0, 0.0], "RPBE": [-4.1, -3.6, -3.2], "range": [4.1, 3.6, 3.2], "range_without_RPBE": [0.0, 0.0, 0.0]}}}, "in_rev-vdW-DF2": {"apart": {"CH3Br*": "Br to 1 Mo", "Br*": "Br to 4 Mo", "CH3*": "C to 2 Mo; H to 1 Mo"}, "along_the_path": {"before": {"eV_against_the_top_on_the_structures_mesh": -0.29, "parting_C1–Br5_Å": 2.08, "bonded": "Br to 2 Mo"}, "top": {"eV_against_the_top_on_the_structures_mesh": 0.0, "parting_C1–Br5_Å": 2.56, "bonded": "Br to 4 Mo"}, "after": {"eV_against_the_top_on_the_structures_mesh": -2.34, "parting_C1–Br5_Å": 3.84, "bonded": "C to 2 Mo; H to 1 Mo; Br to 3 Mo"}}, "at_the_top": {"bonds_to_the_slab_Å": {"Br5–Mo(s)": [2.74, 2.79, 3.02, 3.09]}, "own_bonds_Å": {"C1–H2": 1.09, "C1–H3": 1.09, "C1–H4": 1.09}, "bader_charge_e": -0.48, "bader_charges_e": {"C1": -0.13, "H2": 0.02, "H3": 0.03, "H4": 0.03, "Br5": -0.43}, "work_function_eV": {"clean": 4.15, "with_it": 4.11}, "d_band_centre_of_the_bonded_atoms_when_clean_eV": -0.3, "moment_of_the_cell_μB": 0.61, "largest_move_of_a_slab_atom_Å": 0.07, "wavenumbers_cm-1": "177i 40 63 66 80 131 145 368 496 818 1358 1364 2991 3151 3161", "structure_Å": "C1 0.00 0.00 3.11; H2 1.04 0.07 2.78; H3 -0.23 0.44 4.08; H4 -0.55 -0.90 2.83; Br5 -1.28 1.74 1.74; Mo(s) -2.73 0.55 -0.33; Mo(s) 0.20 3.49 -0.34; Mo(s) -2.74 3.48 -0.26; Mo(s) 0.18 0.54 -0.25"}}, "notes": ["The top's structure and vibrations were found without spin. Its single point has spin, which lowers it by 0.04 eV in rev-vdW-DF2.", "No barrier was sought between the gas and its adsorbed state."], "doubts": ["Some of these results are doubtful; see the notes after them."], "notes_on_the_results": {"doubts": ["The top has a force of 0.41 eV/Å in the run that gave its energy.", "The top has a moment in r²SCAN+rVV10 that differs from rev-vdW-DF2's by over 2 μB, so that energy may include the slab's own magnetism."]}, "run_times": ["a search for a fragment's poses with the learned potential PET-MAD (113 atoms): 149 s on 16 vCPUs (AMD EPYC).", "a search for a step's saddles with the learned potential PET-MAD (113 atoms): 1,180 s on 16 vCPUs (AMD EPYC).", "rev-vdW-DF2 search for a saddle and its ends in our DFT code, with the learned potential PET-MAD choosing the steps, 2 runs (113 atoms): 229 to 3,653 s each on 16 vCPUs (AMD EPYC, Intel Xeon).", "rev-vdW-DF2 relaxation of a slab in our DFT code (108 atoms): 56 s on 16 vCPUs (AMD EPYC).", "rev-vdW-DF2 single point on a slab in our DFT code, with a search for lower electronic states, 3 runs (108 to 113 atoms): 31 to 1,487 s each on 16 vCPUs (AMD EPYC, Intel Xeon).", "r²SCAN+rVV10 single point on a slab in our DFT code, with a search for lower electronic states (108 atoms): 227 s on 16 vCPUs (AMD EPYC).", "optB88-vdW single point on a slab in our DFT code, with a search for lower electronic states (108 atoms): 95 s on 16 vCPUs (Intel Xeon).", "RPBE single point on a slab in our DFT code, with a search for lower electronic states (108 atoms): 122 s on 16 vCPUs (Intel Xeon).", "searches for saddles and their ends with a learned potential, and not DFT (113 atoms): 31 s on one shared H100.", "r²SCAN+rVV10 single point on a slab in our DFT code, with a search for lower electronic states (113 atoms): 2,698 s on 32 vCPUs (Intel Xeon).", "optB88-vdW single point on a slab in our DFT code, with a search for lower electronic states (113 atoms): 192 s on 32 vCPUs (AMD EPYC).", "RPBE single point on a slab in our DFT code, with a search for lower electronic states (113 atoms): 386 s on 32 vCPUs (Intel Xeon).", "rev-vdW-DF2 force constants of an adsorbate by finite differences in our DFT code (113 atoms): 675 s on 16 vCPUs (AMD EPYC)."]}